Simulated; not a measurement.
{"formula": "LiMg4Ru2H13", "space_group": "P6_3/mmc", "property": "large polarons", "method": {"name": "r²SCAN, by Fröhlich's model and Feynman's solution of it, from the band masses, the Born charges and the vibrations at Γ", "program": "dft", "known_error": "In our tests on six simple semiconductors and halides, the electrons' coupling lay within 20% of the value that follows from measurements in five (listed by Devreese, arXiv:cond-mat/0004497) and was half of it in CuCl (whose measured phonon we took from memory), and holes, edges of d or f bands and compounds of Pb, Bi or Po weren't tested."}, "notes": ["Masses are in electron masses, at the polar phonons' energy from each band edge, and α is the Fröhlich coupling. The model leaves out short-range forces, which can trap a carrier whatever its α.", "The remaining notes are on the crystal's structure and ground state.", "The gap in r²SCAN is typically 20 to 30% too narrow, by our tests."], "caution": "Some of these results are doubtful; see the notes after them.", "values": {"electron_frohlich_coupling": null, "electron_polaron_binding_meV": null, "electron_polaron_mass_m_e": null, "hole_frohlich_coupling": null, "hole_polaron_binding_meV": null, "hole_polaron_mass_m_e": null, "mean_longitudinal_polar_phonon_meV": null}, "structure": {"cell": {"a": 4.673, "c": 18.259}, "sites": [["Li", "2c", "1/3", "2/3", 0.25], ["Mg", "4e", 0, 0, 0.149], ["Mg", "4f", "1/3", "2/3", 0.5526], ["Ru", "4f", "1/3", "2/3", 0.1044], ["H", "2b", 0, 0, 0.25], ["H", "12k", 0.1653, 0.3306, 0.0515], ["H", "12k", 0.5007, 1.0014, 0.6596]], "relaxed_in": "r²SCAN", "starting_structure": "a calculated one from the Materials Cloud three-dimensional crystals database, as copied in the data set Massive Atomic Diversity"}, "ground_state": {"method": "r²SCAN", "program": "dft", "energy_above_hull_meV_per_atom": 0, "magnetic_order": "none"}, "notes_on_the_results": {"notes": ["A vibration at Γ is imaginary, at 175i cm⁻¹, so the crystal would distort. That vibration's kinetic energy is 100% H.", "ε∞ is 4.27. What follows is for the undistorted crystal, and leaves out any vibration that stays imaginary with the long wave's own field. By the others, 1/ε∞ − 1/ε₀, as a mean over directions, is 0.171. The longitudinal polar modes that screen most lie between 38 and 107 meV. Of all this, only ε∞ counts as a value.", "Electrons, at M: the conductivity mass is 0.86, and α uses ⟨√m⟩² = 0.93. Summed over the polar modes, α is 2.83, and with a mean phonon of 50 meV the length √(ħ/2mω) is 9.1 Å. The polaron is bound by 146 meV, and its mass is 1.7. With the band's anisotropy, the coupling is taken to add to the polaron's mass as α = 3.13 would in a round band. By direction and band, the masses run from about 0.50 to 1.6 or more, so one mass stands for them only roughly. None of these numbers for the electrons counts as a value, since the crystal would distort.", "Holes, at M: the conductivity mass is 2.9, and α uses ⟨√m⟩² = 14. Summed over the polar modes, α is 10.98, and with a mean phonon of 50 meV the length √(ħ/2mω) is 2.3 Å. The polaron is bound by 780 meV, and its mass is 38. With the band's anisotropy, the coupling is taken to add to the polaron's mass as α = 6.90 would in a round band. By direction and band, the masses run from about 8.8 to 35 or more, so one mass stands for them only roughly. The polaron's binding and mass are unsure, since so strongly coupled a carrier may well trap itself and hop, which a large polaron's model doesn't describe. None of these numbers for the holes counts as a value, since the crystal would distort, and since in some directions their band turns back short of the energy at which its mass is fitted, which can make the conductivity mass several times too light, and since in r²SCAN another valley at K, or a flat stretch of the band, lies within 0.05 eV of their edge, and the model leaves that out."]}, "run_times": {"this_property": ["r²SCAN DFPT Γ-point phonons, permittivity and Born charges with their ground state (40 atoms, 50 k-points, further k-points of its own for the field's response): 95 s on 16 vCPUs (Intel Xeon).", "r²SCAN single point with band energies (40 atoms, 50 k-points, bands at 49 k-points): 28 s on 16 vCPUs (Intel Xeon).", "r²SCAN single point with band energies, 3 runs (40 atoms, 50 k-points, bands at 3 k-points): 7 to 12 s each on 4 vCPUs, summing to 29 s.", "Together these used 35 vCPU-minutes."]}}